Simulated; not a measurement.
{"formula": "Sr2La2MgMnO8", "space_group": "Pmm2", "property": "altermagnetism and spin splitting", "method": {"name": "r²SCAN+U (U = 1.7 eV on Mn)", "program": "dft", "known_error": "Its classing of a given order agreed with a second analysis for all 137 antiferromagnets in our tests, so it is as sure as the calculated order and structure."}, "notes": ["The remaining notes are on the crystal's structure and ground state.", "In our tests on oxides, the gap in r²SCAN with a U missed measured ones by 0.5 eV on average, and was about as often too wide as too narrow.", "r²SCAN+U can choose the wrong magnetic order, or give one to a crystal that really has none."], "values": {"is_altermagnet": false, "largest_spin_moment_within_a_sphere_μB": 2.54}, "structure": {"cell": {"a": 5.441, "b": 5.442, "c": 12.533}, "sites": [["Sr", "1a", 0, 0, 0], ["Sr", "1a", 0, 0, 0.2821], ["Sr", "1b", 0, 0.5, 0.4975], ["Sr", "1c", 0.5, 0, 0.7846], ["La", "1b", 0, 0.5, 0.7786], ["La", "1c", 0.5, 0, 0.5031], ["La", "1d", 0.5, 0.5, -0.0001], ["La", "1d", 0.5, 0.5, 0.2816], ["Mg", "1c", 0.5, 0, 0.1391], ["Mg", "1d", 0.5, 0.5, 0.6413], ["Mn", "1a", 0, 0, 0.6413], ["Mn", "1b", 0, 0.5, 0.1435], ["O", "1a", 0, 0, 0.4837], ["O", "1a", 0, 0, 0.7979], ["O", "1b", 0, 0.5, 0.2978], ["O", "1b", 0, 0.5, 0.9757], ["O", "1c", 0.5, 0, 0.3179], ["O", "1c", 0.5, 0, 0.9748], ["O", "1d", 0.5, 0.5, 0.4672], ["O", "1d", 0.5, 0.5, 0.8144], ["O", "4i", 0.2408, 0.2446, 0.6413], ["O", "4i", 0.2459, 0.263, 0.1424]], "relaxed_in": "r²SCAN+U (U = 1.7 eV on Mn)", "starting_structure": "a calculated one from the Materials Project"}, "ground_state": {"method": "r²SCAN+U", "program": "dft", "energy_above_hull_meV_per_atom": 0, "magnetic_order": "antiferromagnetic"}, "notes_on_the_results": {"notes": ["In the calculated order, spins are opposed in all of the Mn1–Mn1 pairs at 5.44 Å and in all of the Mn2–Mn2 pairs at 5.44 Å. An element's sites are numbered as they come in the structure. The real crystal's pattern can be another.", "It isn't an altermagnet, since a translation takes one spin's atoms to the other's, which makes the two spins' bands the same at every k-point. None of the orders that were searched is one."]}}